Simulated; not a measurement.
{"formula": "BaCo2O4", "space_group": "Pmmn", "property": "magnetic ground state among collinear orders", "method": {"name": "r²SCAN+U (U = 2.3 eV on Co)", "program": "dft", "known_error": "On oxides and halides with a U in our tests, it told rightly whether a magnet has a net moment or is an antiferromagnet in 158 of 184, missed measured ordered moments by 0.3 μB on average, and gave an order to 10 of 11 that really have none. Its competing phases and elements may have used any of our builds. Put on one zero, their energies agreed within 0.13 meV per atom in nine of ten, but about one magnetic run in fifty ended in another state."}, "notes": ["In a compound of low-spin Fe, Co or Ni without moments, the gap in r²SCAN+U can be too wide as well as too narrow."], "values": {"magnetic_order": "none", "kind_of_order_is_decided_in_this_method": true, "net_moment_μB_per_formula_unit": 0.0}, "structure": {"origin_choice": 2, "cell": {"a": 5.736, "b": 12.08, "c": 4.984}, "sites": [["Ba", "2a", 0.25, 0.25, 0.1276], ["Ba", "2b", 0.25, 0.75, 0.4452], ["Co", "4c", 0, 0, 0], ["Co", "4e", 0.25, 0.0022, 0.4993], ["O", "4e", 0.25, 0.0822, 0.8263], ["O", "4e", 0.25, 0.579, 0.1616], ["O", "8g", 0.0021, 0.583, 0.666]], "relaxed_in": "r²SCAN+U (U = 2.3 eV on Co)", "starting_structure": "a guess, made by putting other elements into another crystal's structure, and relaxing or resizing it with learned potentials"}, "ground_state": {"method": "r²SCAN+U", "program": "dft", "energy_above_hull_meV_per_atom": 14}, "notes_on_the_results": {"notes": ["No lower state came from starting with parallel or opposed spins.", "A run that starts from free atoms' orbitals, with high parallel spins, ends instead in another insulating state with moments of 3.0 μB. That lies 272 meV per atom above the lowest state that a search of the orbitals finds, with both on a starting guess that a learned potential had relaxed and DFT hadn't."]}}